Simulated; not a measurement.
{"material": "amorphous Si₀.₇Zr₀.₃O₂ on GaN", "family": "amorphous insulators on GaN and silicon carbide", "design": {"channel": "GaN", "host": "Si", "guest": "Zr", "share": 0.3, "nitrogen": 0}, "what": "one periodic stack of amorphous Si₀.₇Zr₀.₃O₂ and GaN(0001), with two interfaces", "formula": "Ga120Zr12H18N120O89Si28", "method": "Quenched from the melt with the learned potential PET-MAD, and partly relaxed in r²SCAN with the channel's inner planes held. The barriers use this stack's line-up, HSE06 edges for the channel, and dielectric-dependent PBE0 edges for the vibrating glass. The channel is two mirrored halves, whose backs are capped with hydrogen and face each other across a gap.", "check_against_measurements": {"summary": "Barriers for holes were compared with 18 photoemission values from three groups, mostly of simple oxides on GaN. A change of insulator within one group's values was 0.63 eV off, against 1.03 eV for predicting no change, but among the metal oxides alone it was hardly better than predicting no change. Barriers for electrons failed the same check (1.6 eV off, no better than no change), and oxynitrides, the interface's own dipole and the other properties are unchecked.", "properties": {"barrier for holes": {"bar": "missed, with an error in a change of 0.63 eV, where 0.5 was allowed and predicting no change gives 1.03", "least_change_taken_as_resolved": "0.65 eV"}}, "failed": {"barrier for electrons": "an error in a change of 1.63 eV, against a bar of 0.50 and 1.60 for predicting no change"}}, "known_limit": "Against 12 measured cases on GaN and SiC, ten of this method's conduction edges were within about 0.8 eV, as often high as low. MgO's was about 3 eV too low, and that of an oxide of Al and Ti 1.5 eV too high. So a change in the barrier for electrons between insulators was no better than predicting none.", "caveats": ["By our own rule, a cell is partly crystallised if its cations' strongest Bragg peak is over half a perfect crystal's. Glassy ones have 0.15 to 0.4 of it, and some lie between.", "The hybrid's gaps of these glasses can miss those of real films by about 2 eV either way. Silica's is 9.9 eV against a measured 8.9 (Afanas'ev and Stesmans, 2000), and MgO's barriers on GaN are 2.3 eV for holes and 0.1 for electrons, against a measured 1.2 and 2.8 (Supardan and colleagues, 2019)."], "against_photoemission": "This very pair wasn't compared. In the check's SiO₂ on GaN, the barrier for holes is within 0.1 eV of the median of 2 series of measurements (whose values span 1.2 eV). This design may miss by another amount.", "quench_ps": 13.8, "partly_crystallised": false, "strongest_bragg_peak_of_the_cations": 0.234, "barriers_ev": {"electrons": 3.107, "holes": 1.931}, "r2scan_gap_at_one_k_point_ev": 1.888, "largest_force_left_ev_angstrom": 0.038, "structure_from_learned_potential": {"lattice_angstrom": [[9.567, 5.524, 0.0], [-9.567, 5.524, 0.0], [0.0, 0.0, 48.027]], "sites_fractional": [["Ga", 0.0013, 0.5062, 0.5861], ["Ga", 0.1635, 0.8322, 0.5839], ["Ga", 0.9987, 0.9998, 0.5841], ["Ga", 0.1711, 0.3405, 0.5848], ["Ga", 0.3318, 0.6708, 0.5848], ["Ga", 0.3325, 0.1664, 0.5775], ["Ga", 0.4983, 0.5022, 0.5808], ["Ga", 0.6673, 0.8367, 0.5844], ["Ga", 0.5003, 0.0033, 0.5857], ["Ga", 0.6673, 0.3329, 0.5881], ["Ga", 0.8348, 0.6701, 0.5805], ["Ga", 0.8452, 0.1703, 0.5878], ["N", 0.164, 0.6683, 0.5703], ["N", 0.3309, 0.9988, 0.5701], ["N", 0.1663, 0.1696, 0.571], ["N", 0.3328, 0.5051, 0.5702], ["N", 0.5009, 0.8377, 0.5711], ["N", 0.5021, 0.3318, 0.5705], ["N", 0.6672, 0.6707, 0.5695], ["N", 0.8353, 0.0036, 0.5711], ["N", 0.6736, 0.1697, 0.574], ["N", 0.8301, 0.4978, 0.5714], ["N", 0.0016, 0.8362, 0.5691], ["N", 0.0028, 0.3394, 0.5719], ["Ga", 0.1658, 0.6662, 0.5303], ["Ga", 0.333, 0.9978, 0.5294], ["Ga", 0.1649, 0.167, 0.5297], ["Ga", 0.3322, 0.5009, 0.53], ["Ga", 0.5, 0.8337, 0.5307], ["Ga", 0.5025, 0.3341, 0.5295], ["Ga", 0.6673, 0.6685, 0.5294], ["Ga", 0.8332, 0.0009, 0.5307], ["Ga", 0.6686, 0.1674, 0.532], ["Ga", 0.8332, 0.4986, 0.5307], ["Ga", 0.001, 0.8342, 0.5294], ["Ga", 0.9996, 0.3342, 0.5312], ["N", 0.0, 0.5, 0.5168], ["N", 0.1667, 0.8333, 0.5168], ["N", 0.0, 0.0, 0.5168], ["N", 0.1667, 0.3333, 0.5168], ["N", 0.3333, 0.6667, 0.5168], ["N", 0.3333, 0.1667, 0.5168], ["N", 0.5, 0.5, 0.5168], ["N", 0.6667, 0.8333, 0.5168], ["N", 0.5, 0.0, 0.5168], ["N", 0.6667, 0.3333, 0.5168], ["N", 0.8333, 0.6667, 0.5168], ["N", 0.8333, 0.1667, 0.5168], ["Ga", 0.0, 0.5, 0.476], ["Ga", 0.1667, 0.8333, 0.476], ["Ga", 0.0, 0.0, 0.476], ["Ga", 0.1667, 0.3333, 0.476], ["Ga", 0.3333, 0.6667, 0.476], ["Ga", 0.3333, 0.1667, 0.476], ["Ga", 0.5, 0.5, 0.476], ["Ga", 0.6667, 0.8333, 0.476], ["Ga", 0.5, 0.0, 0.476], ["Ga", 0.6667, 0.3333, 0.476], ["Ga", 0.8333, 0.6667, 0.476], ["Ga", 0.8333, 0.1667, 0.476], ["N", 0.1667, 0.6667, 0.4627], ["N", 0.3333, 1.0, 0.4627], ["N", 0.1667, 0.1667, 0.4627], ["N", 0.3333, 0.5, 0.4627], ["N", 0.5, 0.8333, 0.4627], ["N", 0.5, 0.3333, 0.4627], ["N", 0.6667, 0.6667, 0.4627], ["N", 0.8333, 1.0, 0.4627], ["N", 0.6667, 0.1667, 0.4627], ["N", 0.8333, 0.5, 0.4627], ["N", 0.0, 0.8333, 0.4627], ["N", 1.0, 0.3333, 0.4627], ["Ga", 0.1667, 0.6667, 0.422], ["Ga", 0.3333, 1.0, 0.422], ["Ga", 0.1667, 0.1667, 0.422], ["Ga", 0.3333, 0.5, 0.422], ["Ga", 0.5, 0.8333, 0.422], ["Ga", 0.5, 0.3333, 0.422], ["Ga", 0.6667, 0.6667, 0.422], ["Ga", 0.8333, 1.0, 0.422], ["Ga", 0.6667, 0.1667, 0.422], ["Ga", 0.8333, 0.5, 0.422], ["Ga", 0.0, 0.8333, 0.422], ["Ga", 1.0, 0.3333, 0.422], ["N", 0.0, 0.5, 0.4086], ["N", 0.1667, 0.8333, 0.4086], ["N", 0.0, 0.0, 0.4086], ["N", 0.1667, 0.3333, 0.4086], ["N", 0.3333, 0.6667, 0.4086], ["N", 0.3333, 0.1667, 0.4086], ["N", 0.5, 0.5, 0.4086], ["N", 0.6667, 0.8333, 0.4086], ["N", 0.5, 0.0, 0.4086], ["N", 0.6667, 0.3333, 0.4086], ["N", 0.8333, 0.6667, 0.4086], ["N", 0.8333, 0.1667, 0.4086], ["Ga", 0.0, 0.5, 0.3679], ["Ga", 0.1667, 0.8333, 0.3679], ["Ga", 0.0, 0.0, 0.3679], ["Ga", 0.1667, 0.3333, 0.3679], ["Ga", 0.3333, 0.6667, 0.3679], ["Ga", 0.3333, 0.1667, 0.3679], ["Ga", 0.5, 0.5, 0.3679], ["Ga", 0.6667, 0.8333, 0.3679], ["Ga", 0.5, 0.0, 0.3679], ["Ga", 0.6667, 0.3333, 0.3679], ["Ga", 0.8333, 0.6667, 0.3679], ["Ga", 0.8333, 0.1667, 0.3679], ["N", 0.1667, 0.6667, 0.3546], ["N", 0.3333, 1.0, 0.3546], ["N", 0.1667, 0.1667, 0.3546], ["N", 0.3333, 0.5, 0.3546], ["N", 0.5, 0.8333, 0.3546], ["N", 0.5, 0.3333, 0.3546], ["N", 0.6667, 0.6667, 0.3546], ["N", 0.8333, 1.0, 0.3546], ["N", 0.6667, 0.1667, 0.3546], ["N", 0.8333, 0.5, 0.3546], ["N", 0.0, 0.8333, 0.3546], ["N", 1.0, 0.3333, 0.3546], ["H", 0.3333, 1.0, 0.3333], ["H", 0.1667, 0.1667, 0.3333], ["H", 0.3333, 0.5, 0.3333], ["H", 0.5, 0.8333, 0.3333], ["H", 0.6667, 0.6667, 0.3333], ["H", 0.6667, 0.1667, 0.3333], ["H", 0.8333, 0.5, 0.3333], ["H", 0.0, 0.8333, 0.3333], ["H", 1.0, 0.3333, 0.3333], ["Ga", 0.9996, 0.5038, 0.9988], ["Ga", 0.1715, 0.8367, 0.0019], ["Ga", 0.0073, 0.0214, 0.0008], ["Ga", 0.1555, 0.3193, 0.0025], ["Ga", 0.3381, 0.661, 0.0008], ["Ga", 0.3341, 0.1649, 0.9996], ["Ga", 0.4931, 0.5097, 0.0002], ["Ga", 0.6723, 0.8388, 0.9981], ["Ga", 0.4999, 0.0047, 0.0007], ["Ga", 0.6669, 0.3393, 0.9994], ["Ga", 0.8431, 0.6732, 0.9972], ["Ga", 0.8312, 0.1716, 0.0013], ["N", 0.1701, 0.665, 0.0129], ["N", 0.3376, 0.004, 0.0154], ["N", 0.1766, 0.1683, 0.0162], ["N", 0.3216, 0.4901, 0.0151], ["N", 0.502, 0.8347, 0.0115], ["N", 0.4979, 0.3408, 0.0111], ["N", 0.6703, 0.6697, 0.0109], ["N", 0.8338, 0.0053, 0.0135], ["N", 0.6647, 0.1702, 0.0139], ["N", 0.8345, 0.505, 0.013], ["N", 0.0038, 0.8452, 0.0119], ["N", 0.998, 0.3382, 0.0136], ["Ga", 0.1668, 0.6656, 0.0539], ["Ga", 0.3342, 0.001, 0.0548], ["Ga", 0.1683, 0.1663, 0.0555], ["Ga", 0.3318, 0.4982, 0.0551], ["Ga", 0.5007, 0.8341, 0.0535], ["Ga", 0.4992, 0.3339, 0.0531], ["Ga", 0.6682, 0.6673, 0.053], ["Ga", 0.8334, 0.0005, 0.0541], ["Ga", 0.6663, 0.1673, 0.0542], ["Ga", 0.8336, 0.5007, 0.0535], ["Ga", 0.0002, 0.8351, 0.0533], ["Ga", 0.9997, 0.3347, 0.0542], ["N", 0.0, 0.5, 0.0674], ["N", 0.1667, 0.8333, 0.0674], ["N", 0.0, 0.0, 0.0674], ["N", 0.1667, 0.3333, 0.0674], ["N", 0.3333, 0.6667, 0.0674], ["N", 0.3333, 0.1667, 0.0674], ["N", 0.5, 0.5, 0.0674], ["N", 0.6667, 0.8333, 0.0674], ["N", 0.5, 0.0, 0.0674], ["N", 0.6667, 0.3333, 0.0674], ["N", 0.8333, 0.6667, 0.0674], ["N", 0.8333, 0.1667, 0.0674], ["Ga", 0.0, 0.5, 0.1082], ["Ga", 0.1667, 0.8333, 0.1082], ["Ga", 0.0, 0.0, 0.1082], ["Ga", 0.1667, 0.3333, 0.1082], ["Ga", 0.3333, 0.6667, 0.1082], ["Ga", 0.3333, 0.1667, 0.1082], ["Ga", 0.5, 0.5, 0.1082], ["Ga", 0.6667, 0.8333, 0.1082], ["Ga", 0.5, 0.0, 0.1082], ["Ga", 0.6667, 0.3333, 0.1082], ["Ga", 0.8333, 0.6667, 0.1082], ["Ga", 0.8333, 0.1667, 0.1082], ["N", 0.1667, 0.6667, 0.1215], ["N", 0.3333, 1.0, 0.1215], ["N", 0.1667, 0.1667, 0.1215], ["N", 0.3333, 0.5, 0.1215], ["N", 0.5, 0.8333, 0.1215], ["N", 0.5, 0.3333, 0.1215], ["N", 0.6667, 0.6667, 0.1215], ["N", 0.8333, 1.0, 0.1215], ["N", 0.6667, 0.1667, 0.1215], ["N", 0.8333, 0.5, 0.1215], ["N", 0.0, 0.8333, 0.1215], ["N", 1.0, 0.3333, 0.1215], ["Ga", 0.1667, 0.6667, 0.1622], ["Ga", 0.3333, 1.0, 0.1622], ["Ga", 0.1667, 0.1667, 0.1622], ["Ga", 0.3333, 0.5, 0.1622], ["Ga", 0.5, 0.8333, 0.1622], ["Ga", 0.5, 0.3333, 0.1622], ["Ga", 0.6667, 0.6667, 0.1622], ["Ga", 0.8333, 1.0, 0.1622], ["Ga", 0.6667, 0.1667, 0.1622], ["Ga", 0.8333, 0.5, 0.1622], ["Ga", 0.0, 0.8333, 0.1622], ["Ga", 1.0, 0.3333, 0.1622], ["N", 0.0, 0.5, 0.1756], ["N", 0.1667, 0.8333, 0.1756], ["N", 0.0, 0.0, 0.1756], ["N", 0.1667, 0.3333, 0.1756], ["N", 0.3333, 0.6667, 0.1756], ["N", 0.3333, 0.1667, 0.1756], ["N", 0.5, 0.5, 0.1756], ["N", 0.6667, 0.8333, 0.1756], ["N", 0.5, 0.0, 0.1756], ["N", 0.6667, 0.3333, 0.1756], ["N", 0.8333, 0.6667, 0.1756], ["N", 0.8333, 0.1667, 0.1756], ["Ga", 0.0, 0.5, 0.2163], ["Ga", 0.1667, 0.8333, 0.2163], ["Ga", 0.0, 0.0, 0.2163], ["Ga", 0.1667, 0.3333, 0.2163], ["Ga", 0.3333, 0.6667, 0.2163], ["Ga", 0.3333, 0.1667, 0.2163], ["Ga", 0.5, 0.5, 0.2163], ["Ga", 0.6667, 0.8333, 0.2163], ["Ga", 0.5, 0.0, 0.2163], ["Ga", 0.6667, 0.3333, 0.2163], ["Ga", 0.8333, 0.6667, 0.2163], ["Ga", 0.8333, 0.1667, 0.2163], ["N", 0.1667, 0.6667, 0.2296], ["N", 0.3333, 1.0, 0.2296], ["N", 0.1667, 0.1667, 0.2296], ["N", 0.3333, 0.5, 0.2296], ["N", 0.5, 0.8333, 0.2296], ["N", 0.5, 0.3333, 0.2296], ["N", 0.6667, 0.6667, 0.2296], ["N", 0.8333, 1.0, 0.2296], ["N", 0.6667, 0.1667, 0.2296], ["N", 0.8333, 0.5, 0.2296], ["N", 0.0, 0.8333, 0.2296], ["N", 1.0, 0.3333, 0.2296], ["H", 0.3333, 1.0, 0.2509], ["H", 0.1667, 0.1667, 0.2509], ["H", 0.3333, 0.5, 0.2509], ["H", 0.5, 0.8333, 0.2509], ["H", 0.6667, 0.6667, 0.2509], ["H", 0.6667, 0.1667, 0.2509], ["H", 0.8333, 0.5, 0.2509], ["H", 0.0, 0.8333, 0.2509], ["H", 1.0, 0.3333, 0.2509], ["O", 0.9946, 0.5283, 0.6235], ["O", 0.8745, 0.3035, 0.912], ["O", 0.4589, 0.0172, 0.6216], ["Si", 0.2601, 0.1532, 0.7458], ["O", 0.4605, 0.6908, 0.7115], ["O", 0.8485, 0.4758, 0.67], ["O", 0.7003, 0.6403, 0.715], ["O", 0.2705, 0.9011, 0.6795], ["Zr", 0.0054, 0.2678, 0.9407], ["O", 0.9013, 0.9112, 0.7779], ["O", 0.6627, 0.3147, 0.8963], ["O", 0.5294, 0.8675, 0.7526], ["Si", 0.959, 0.9786, 0.8425], ["O", 0.0511, 0.1809, 0.9731], ["Zr", 0.1461, 0.8092, 0.7709], ["O", 0.7612, 0.6378, 0.7907], ["O", 0.1549, 0.1884, 0.7636], ["O", 0.4351, 0.6022, 0.9692], ["O", 0.5653, 0.4189, 0.6738], ["O", 0.3848, 0.6453, 0.916], ["O", 0.9478, 0.0, 0.8758], ["O", 0.9685, 0.6219, 0.7659], ["O", 0.5085, 0.4967, 0.6178], ["O", 0.3576, 0.6922, 0.8341], ["O", 0.3226, 0.4366, 0.8287], ["Zr", 0.5104, 0.5513, 0.6968], ["O", 0.2238, 0.1611, 0.7128], ["Si", 0.5307, 0.2752, 0.8744], ["O", 0.83, 0.2589, 0.8313], ["O", 0.9047, 0.1796, 0.6245], ["O", 0.2968, 0.1101, 0.9625], ["Si", 0.4244, 0.4619, 0.8547], ["O", 0.9945, 0.5066, 0.9602], ["O", 0.7145, 0.8669, 0.9614], ["O", 0.8563, 0.8239, 0.8307], ["O", 0.3103, 0.6944, 0.621], ["O", 0.916, 0.9713, 0.721], ["Si", 0.5854, 0.2802, 0.748], ["Si", 0.0477, 0.2721, 0.642], ["O", 0.6995, 0.4039, 0.7674], ["Si", 0.826, 0.539, 0.7831], ["O", 0.3915, 0.4088, 0.9312], ["O", 0.9031, 0.0418, 0.9265], ["Si", 0.6374, 0.8268, 0.6539], ["O", 0.523, 0.3898, 0.855], ["O", 0.0936, 0.4714, 0.827], ["O", 0.8501, 0.6921, 0.6194], ["Zr", 0.6707, 0.196, 0.9367], ["O", 0.679, 0.8484, 0.6218], ["Si", 0.5028, 0.0165, 0.8448], ["O", 0.3146, 0.9619, 0.9181], ["O", 0.6836, 0.8136, 0.906], ["Si", 0.994, 0.832, 0.6327], ["O", 0.5123, 0.9715, 0.7117], ["Si", 0.1605, 0.8566, 0.9042], ["O", 0.3103, 0.3887, 0.8798], ["O", 0.5543, 0.1745, 0.8545], ["Zr", 0.454, 0.7769, 0.7951], ["Si", 0.3539, 0.5315, 0.9398], ["O", 0.3067, 0.5789, 0.7874], ["O", 0.7696, 0.089, 0.7317], ["Si", 0.7281, 0.926, 0.9307], ["O", 0.1029, 0.8078, 0.8123], ["Si", 0.8387, 0.4117, 0.8951], ["O", 0.2618, 0.7531, 0.7237], ["Si", 0.4296, 0.8075, 0.7225], ["O", 0.8649, 0.492, 0.8126], ["Si", 0.1819, 0.9067, 0.8382], ["O", 0.1374, 0.8314, 0.6228], ["O", 0.7426, 0.1707, 0.6761], ["Zr", 0.8806, 0.7969, 0.7031], ["Si", 0.2595, 0.5382, 0.8196], ["O", 0.0683, 0.185, 0.6694], ["Si", 0.7911, 0.1154, 0.8156], ["O", 0.1448, 0.1949, 0.9126], ["O", 0.5785, 0.1349, 0.7585], ["O", 0.2201, 0.9974, 0.7544], ["O", 0.5995, 0.6651, 0.6621], ["O", 0.9106, 0.4621, 0.8654], ["Si", 0.9665, 0.6142, 0.9414], ["O", 0.1178, 0.6425, 0.6747], ["O", 0.0428, 0.7712, 0.7158], ["Zr", 0.859, 0.104, 0.6929], ["O", 0.6583, 0.3254, 0.9618], ["Si", 0.0164, 0.032, 0.9057], ["O", 0.3986, 0.2208, 0.8963], ["O", 0.1232, 0.0191, 0.8393], ["O", 0.8233, 0.2, 0.9628], ["O", 0.0986, 0.7111, 0.9206], ["O", 0.159, 0.8442, 0.8707], ["Zr", 0.6624, 0.5317, 0.6397], ["Si", 0.1664, 0.7695, 0.6981], ["Zr", 0.9487, 0.0877, 0.7567], ["O", 0.0289, 0.3824, 0.6618], ["O", 0.1826, 0.3381, 0.6225], ["O", 0.5284, 0.6228, 0.8619], ["O", 0.505, 0.9235, 0.8701], ["Si", 0.9999, 0.5108, 0.6564], ["O", 0.3018, 0.4085, 0.6944], ["Si", 0.9307, 0.4257, 0.8328], ["O", 0.2297, 0.8401, 0.9665], ["Zr", 0.3467, 0.8527, 0.6448], ["O", 0.6629, 0.3532, 0.6267], ["O", 0.4294, 0.2627, 0.7506], ["Zr", 0.5098, 0.7578, 0.8847], ["Zr", 0.6704, 0.3003, 0.6754], ["O", 0.6142, 0.016, 0.821], ["O", 0.0072, 0.9745, 0.6213], ["O", 0.1868, 0.4401, 0.9464], ["O", 0.6347, 0.2974, 0.7158], ["Si", 0.1673, 0.259, 0.6991], ["O", 0.3237, 0.8367, 0.7818], ["O", 0.6498, 0.0117, 0.9242], ["Si", 0.3281, 0.9883, 0.9518], ["O", 0.8546, 0.5289, 0.9166], ["O", 0.3491, 0.9724, 0.8331], ["Si", 0.7887, 0.7909, 0.7988], ["O", 0.0351, 0.2418, 0.7179], ["O", 0.7725, 0.9132, 0.675], ["Si", 0.3143, 0.3002, 0.9057], ["O", 0.8978, 0.0727, 0.8301], ["O", 0.955, 0.8023, 0.665], ["O", 0.4912, 0.039, 0.9616], ["O", 0.9051, 0.6889, 0.9611], ["O", 0.0649, 0.9244, 0.9141], ["O", 0.5112, 0.8508, 0.662], ["O", 0.6434, 0.7915, 0.7989], ["Si", 0.6088, 0.0325, 0.7399], ["O", 0.8298, 0.1307, 0.7834]]}, "structure_after_r2scan": {"lattice_angstrom": [[9.567, 5.524, 0.0], [-9.567, 5.524, 0.0], [0.0, 0.0, 48.027]], "sites_fractional": [["Ga", 0.0011, 0.5036, 0.586], ["Ga", 0.1631, 0.8302, 0.584], ["Ga", 0.9985, 0.997, 0.5845], ["Ga", 0.1704, 0.3368, 0.5852], ["Ga", 0.3311, 0.668, 0.5848], ["Ga", 0.3326, 0.1651, 0.578], ["Ga", 0.4988, 0.5001, 0.5809], ["Ga", 0.6663, 0.8335, 0.5851], ["Ga", 0.4999, 0.0002, 0.5859], ["Ga", 0.6676, 0.3304, 0.5877], ["Ga", 0.8341, 0.6677, 0.5806], ["Ga", 0.8448, 0.1679, 0.5879], ["N", 0.1636, 0.6666, 0.5703], ["N", 0.3311, 0.9973, 0.5705], ["N", 0.1654, 0.1665, 0.571], ["N", 0.3322, 0.5017, 0.5705], ["N", 0.5007, 0.8351, 0.5713], ["N", 0.5024, 0.3297, 0.5704], ["N", 0.6672, 0.6691, 0.5696], ["N", 0.8344, 0.0004, 0.5716], ["N", 0.6729, 0.1667, 0.574], ["N", 0.8305, 0.4962, 0.5714], ["N", 0.0012, 0.834, 0.5692], ["N", 0.003, 0.3371, 0.572], ["Ga", 0.1657, 0.666, 0.5304], ["Ga", 0.333, 0.9977, 0.5297], ["Ga", 0.1648, 0.1667, 0.5299], ["Ga", 0.3321, 0.5005, 0.5302], ["Ga", 0.5001, 0.8335, 0.5309], ["Ga", 0.5024, 0.3338, 0.5296], ["Ga", 0.6672, 0.6684, 0.5296], ["Ga", 0.833, 0.0004, 0.531], ["Ga", 0.6684, 0.1669, 0.532], ["Ga", 0.8332, 0.4985, 0.5307], ["Ga", 0.0009, 0.834, 0.5295], ["Ga", 0.9998, 0.334, 0.5313], ["N", 0.0, 0.5, 0.5168], ["N", 0.1667, 0.8333, 0.5168], ["N", 0.0, 0.0, 0.5168], ["N", 0.1667, 0.3333, 0.5168], ["N", 0.3333, 0.6667, 0.5168], ["N", 0.3333, 0.1667, 0.5168], ["N", 0.5, 0.5, 0.5168], ["N", 0.6667, 0.8333, 0.5168], ["N", 0.5, 0.0, 0.5168], ["N", 0.6667, 0.3333, 0.5168], ["N", 0.8333, 0.6667, 0.5168], ["N", 0.8333, 0.1667, 0.5168], ["Ga", 0.0, 0.5, 0.476], ["Ga", 0.1667, 0.8333, 0.476], ["Ga", 0.0, 0.0, 0.476], ["Ga", 0.1667, 0.3333, 0.476], ["Ga", 0.3333, 0.6667, 0.476], ["Ga", 0.3333, 0.1667, 0.476], ["Ga", 0.5, 0.5, 0.476], ["Ga", 0.6667, 0.8333, 0.476], ["Ga", 0.5, 0.0, 0.476], ["Ga", 0.6667, 0.3333, 0.476], ["Ga", 0.8333, 0.6667, 0.476], ["Ga", 0.8333, 0.1667, 0.476], ["N", 0.1667, 0.6667, 0.4627], ["N", 0.3333, 1.0, 0.4627], ["N", 0.1667, 0.1667, 0.4627], ["N", 0.3333, 0.5, 0.4627], ["N", 0.5, 0.8333, 0.4627], ["N", 0.5, 0.3333, 0.4627], ["N", 0.6667, 0.6667, 0.4627], ["N", 0.8333, 1.0, 0.4627], ["N", 0.6667, 0.1667, 0.4627], ["N", 0.8333, 0.5, 0.4627], ["N", 0.0, 0.8333, 0.4627], ["N", 1.0, 0.3333, 0.4627], ["Ga", 0.1667, 0.6667, 0.422], ["Ga", 0.3333, 1.0, 0.422], ["Ga", 0.1667, 0.1667, 0.422], ["Ga", 0.3333, 0.5, 0.422], ["Ga", 0.5, 0.8333, 0.422], ["Ga", 0.5, 0.3333, 0.422], ["Ga", 0.6667, 0.6667, 0.422], ["Ga", 0.8333, 1.0, 0.422], ["Ga", 0.6667, 0.1667, 0.422], ["Ga", 0.8333, 0.5, 0.422], ["Ga", 0.0, 0.8333, 0.422], ["Ga", 1.0, 0.3333, 0.422], ["N", 0.0, 0.5, 0.4086], ["N", 0.1667, 0.8333, 0.4086], ["N", 0.0, 0.0, 0.4086], ["N", 0.1667, 0.3333, 0.4086], ["N", 0.3333, 0.6667, 0.4086], ["N", 0.3333, 0.1667, 0.4086], ["N", 0.5, 0.5, 0.4086], ["N", 0.6667, 0.8333, 0.4086], ["N", 0.5, 0.0, 0.4086], ["N", 0.6667, 0.3333, 0.4086], ["N", 0.8333, 0.6667, 0.4086], ["N", 0.8333, 0.1667, 0.4086], ["Ga", 0.0, 0.5, 0.3679], ["Ga", 0.1667, 0.8333, 0.3679], ["Ga", 0.0, 0.0, 0.3679], ["Ga", 0.1667, 0.3333, 0.3679], ["Ga", 0.3333, 0.6667, 0.3679], ["Ga", 0.3333, 0.1667, 0.3679], ["Ga", 0.5, 0.5, 0.3679], ["Ga", 0.6667, 0.8333, 0.3679], ["Ga", 0.5, 0.0, 0.3679], ["Ga", 0.6667, 0.3333, 0.3679], ["Ga", 0.8333, 0.6667, 0.3679], ["Ga", 0.8333, 0.1667, 0.3679], ["N", 0.1667, 0.6667, 0.3546], ["N", 0.3333, 1.0, 0.3546], ["N", 0.1667, 0.1667, 0.3546], ["N", 0.3333, 0.5, 0.3546], ["N", 0.5, 0.8333, 0.3546], ["N", 0.5, 0.3333, 0.3546], ["N", 0.6667, 0.6667, 0.3546], ["N", 0.8333, 1.0, 0.3546], ["N", 0.6667, 0.1667, 0.3546], ["N", 0.8333, 0.5, 0.3546], ["N", 0.0, 0.8333, 0.3546], ["N", 1.0, 0.3333, 0.3546], ["H", 0.3333, 1.0, 0.3333], ["H", 0.1667, 0.1667, 0.3333], ["H", 0.3333, 0.5, 0.3333], ["H", 0.5, 0.8333, 0.3333], ["H", 0.6667, 0.6667, 0.3333], ["H", 0.6667, 0.1667, 0.3333], ["H", 0.8333, 0.5, 0.3333], ["H", 0.0, 0.8333, 0.3333], ["H", 1.0, 0.3333, 0.3333], ["Ga", 0.9989, 0.5023, 0.9997], ["Ga", 0.1692, 0.8341, 0.0023], ["Ga", 0.007, 0.0198, 0.0004], ["Ga", 0.156, 0.3183, 0.0014], ["Ga", 0.3298, 0.6605, 0.9975], ["Ga", 0.3321, 0.1603, 0.9996], ["Ga", 0.4979, 0.4994, 0.0047], ["Ga", 0.6671, 0.8347, 0.9972], ["Ga", 0.4991, 0.0011, 0.0008], ["Ga", 0.6683, 0.335, 0.9993], ["Ga", 0.8441, 0.671, 0.9966], ["Ga", 0.8315, 0.1701, 0.0006], ["N", 0.1681, 0.664, 0.0136], ["N", 0.3367, 0.0011, 0.0154], ["N", 0.176, 0.1672, 0.0159], ["N", 0.3267, 0.4917, 0.0132], ["N", 0.4982, 0.8301, 0.0113], ["N", 0.4984, 0.3319, 0.0123], ["N", 0.6703, 0.6675, 0.0108], ["N", 0.8316, 0.0012, 0.0126], ["N", 0.6648, 0.1669, 0.014], ["N", 0.8325, 0.5028, 0.0132], ["N", 0.0022, 0.8437, 0.012], ["N", 0.9987, 0.336, 0.0137], ["Ga", 0.1671, 0.6657, 0.0539], ["Ga", 0.3341, 0.0006, 0.0549], ["Ga", 0.1682, 0.1664, 0.0553], ["Ga", 0.331, 0.4989, 0.0543], ["Ga", 0.4994, 0.8329, 0.0529], ["Ga", 0.4995, 0.3313, 0.054], ["Ga", 0.6695, 0.6685, 0.0533], ["Ga", 0.833, 0.0002, 0.0536], ["Ga", 0.6662, 0.1666, 0.0541], ["Ga", 0.8333, 0.5006, 0.0535], ["Ga", 0.0001, 0.8351, 0.0533], ["Ga", 0.9995, 0.3343, 0.0541], ["N", 0.0, 0.5, 0.0674], ["N", 0.1667, 0.8333, 0.0674], ["N", 0.0, 0.0, 0.0674], ["N", 0.1667, 0.3333, 0.0674], ["N", 0.3333, 0.6667, 0.0674], ["N", 0.3333, 0.1667, 0.0674], ["N", 0.5, 0.5, 0.0674], ["N", 0.6667, 0.8333, 0.0674], ["N", 0.5, 0.0, 0.0674], ["N", 0.6667, 0.3333, 0.0674], ["N", 0.8333, 0.6667, 0.0674], ["N", 0.8333, 0.1667, 0.0674], ["Ga", 0.0, 0.5, 0.1082], ["Ga", 0.1667, 0.8333, 0.1082], ["Ga", 0.0, 0.0, 0.1082], ["Ga", 0.1667, 0.3333, 0.1082], ["Ga", 0.3333, 0.6667, 0.1082], ["Ga", 0.3333, 0.1667, 0.1082], ["Ga", 0.5, 0.5, 0.1082], ["Ga", 0.6667, 0.8333, 0.1082], ["Ga", 0.5, 0.0, 0.1082], ["Ga", 0.6667, 0.3333, 0.1082], ["Ga", 0.8333, 0.6667, 0.1082], ["Ga", 0.8333, 0.1667, 0.1082], ["N", 0.1667, 0.6667, 0.1215], ["N", 0.3333, 1.0, 0.1215], ["N", 0.1667, 0.1667, 0.1215], ["N", 0.3333, 0.5, 0.1215], ["N", 0.5, 0.8333, 0.1215], ["N", 0.5, 0.3333, 0.1215], ["N", 0.6667, 0.6667, 0.1215], ["N", 0.8333, 1.0, 0.1215], ["N", 0.6667, 0.1667, 0.1215], ["N", 0.8333, 0.5, 0.1215], ["N", 0.0, 0.8333, 0.1215], ["N", 1.0, 0.3333, 0.1215], ["Ga", 0.1667, 0.6667, 0.1622], ["Ga", 0.3333, 1.0, 0.1622], ["Ga", 0.1667, 0.1667, 0.1622], ["Ga", 0.3333, 0.5, 0.1622], ["Ga", 0.5, 0.8333, 0.1622], ["Ga", 0.5, 0.3333, 0.1622], ["Ga", 0.6667, 0.6667, 0.1622], ["Ga", 0.8333, 1.0, 0.1622], ["Ga", 0.6667, 0.1667, 0.1622], ["Ga", 0.8333, 0.5, 0.1622], ["Ga", 0.0, 0.8333, 0.1622], ["Ga", 1.0, 0.3333, 0.1622], ["N", 0.0, 0.5, 0.1756], ["N", 0.1667, 0.8333, 0.1756], ["N", 0.0, 0.0, 0.1756], ["N", 0.1667, 0.3333, 0.1756], ["N", 0.3333, 0.6667, 0.1756], ["N", 0.3333, 0.1667, 0.1756], ["N", 0.5, 0.5, 0.1756], ["N", 0.6667, 0.8333, 0.1756], ["N", 0.5, 0.0, 0.1756], ["N", 0.6667, 0.3333, 0.1756], ["N", 0.8333, 0.6667, 0.1756], ["N", 0.8333, 0.1667, 0.1756], ["Ga", 0.0, 0.5, 0.2163], ["Ga", 0.1667, 0.8333, 0.2163], ["Ga", 0.0, 0.0, 0.2163], ["Ga", 0.1667, 0.3333, 0.2163], ["Ga", 0.3333, 0.6667, 0.2163], ["Ga", 0.3333, 0.1667, 0.2163], ["Ga", 0.5, 0.5, 0.2163], ["Ga", 0.6667, 0.8333, 0.2163], ["Ga", 0.5, 0.0, 0.2163], ["Ga", 0.6667, 0.3333, 0.2163], ["Ga", 0.8333, 0.6667, 0.2163], ["Ga", 0.8333, 0.1667, 0.2163], ["N", 0.1667, 0.6667, 0.2296], ["N", 0.3333, 1.0, 0.2296], ["N", 0.1667, 0.1667, 0.2296], ["N", 0.3333, 0.5, 0.2296], ["N", 0.5, 0.8333, 0.2296], ["N", 0.5, 0.3333, 0.2296], ["N", 0.6667, 0.6667, 0.2296], ["N", 0.8333, 1.0, 0.2296], ["N", 0.6667, 0.1667, 0.2296], ["N", 0.8333, 0.5, 0.2296], ["N", 0.0, 0.8333, 0.2296], ["N", 1.0, 0.3333, 0.2296], ["H", 0.3333, 1.0, 0.2509], ["H", 0.1667, 0.1667, 0.2509], ["H", 0.3333, 0.5, 0.2509], ["H", 0.5, 0.8333, 0.2509], ["H", 0.6667, 0.6667, 0.2509], ["H", 0.6667, 0.1667, 0.2509], ["H", 0.8333, 0.5, 0.2509], ["H", 0.0, 0.8333, 0.2509], ["H", 1.0, 0.3333, 0.2509], ["O", 0.9926, 0.5197, 0.6236], ["O", 0.8548, 0.289, 0.9116], ["O", 0.4573, 0.0035, 0.6223], ["Si", 0.2529, 0.13, 0.7461], ["O", 0.4591, 0.6716, 0.7128], ["O", 0.8498, 0.4654, 0.6706], ["O", 0.6978, 0.6206, 0.7152], ["O", 0.2693, 0.8919, 0.6804], ["Zr", 0.9792, 0.2313, 0.9372], ["O", 0.8918, 0.8916, 0.7798], ["O", 0.6585, 0.3262, 0.8965], ["O", 0.5198, 0.847, 0.754], ["Si", 0.9495, 0.9585, 0.8436], ["O", 0.0521, 0.1839, 0.9723], ["Zr", 0.1366, 0.7886, 0.7722], ["O", 0.7492, 0.6169, 0.7919], ["O", 0.1483, 0.1634, 0.7643], ["O", 0.3548, 0.611, 0.9625], ["O", 0.5655, 0.405, 0.6739], ["O", 0.3502, 0.6161, 0.907], ["O", 0.94, 0.972, 0.8771], ["O", 0.9571, 0.6048, 0.7667], ["O", 0.5122, 0.4914, 0.6177], ["O", 0.3517, 0.6503, 0.8354], ["O", 0.2925, 0.3866, 0.8284], ["Zr", 0.5068, 0.5307, 0.6976], ["O", 0.2136, 0.1361, 0.7131], ["Si", 0.5139, 0.247, 0.878], ["O", 0.8222, 0.2421, 0.8342], ["O", 0.9018, 0.1736, 0.6246], ["O", 0.2988, 0.1094, 0.9623], ["Si", 0.3981, 0.4082, 0.8535], ["O", 0.9947, 0.5095, 0.962], ["O", 0.6803, 0.837, 0.9598], ["O", 0.8483, 0.8028, 0.8322], ["O", 0.305, 0.6831, 0.621], ["O", 0.9086, 0.9504, 0.7227], ["Si", 0.5781, 0.2602, 0.7484], ["Si", 0.0445, 0.2606, 0.6425], ["O", 0.6898, 0.3842, 0.7681], ["Si", 0.8148, 0.519, 0.7839], ["O", 0.3578, 0.4024, 0.933], ["O", 0.8841, 0.0035, 0.9271], ["Si", 0.6296, 0.81, 0.6548], ["O", 0.4779, 0.3171, 0.8525], ["O", 0.0827, 0.4494, 0.8269], ["O", 0.8486, 0.6852, 0.6196], ["Zr", 0.6601, 0.1859, 0.9363], ["O", 0.6714, 0.8339, 0.6227], ["Si", 0.4912, 0.9934, 0.8463], ["O", 0.3143, 0.9545, 0.9183], ["O", 0.6524, 0.7878, 0.9039], ["Si", 0.9919, 0.8251, 0.6332], ["O", 0.5126, 0.9528, 0.7124], ["Si", 0.1621, 0.8431, 0.9046], ["O", 0.2901, 0.3506, 0.8799], ["O", 0.5391, 0.1272, 0.8662], ["Zr", 0.4414, 0.7429, 0.7951], ["Si", 0.3039, 0.5209, 0.9344], ["O", 0.2979, 0.5458, 0.788], ["O", 0.7644, 0.0694, 0.7337], ["Si", 0.703, 0.8985, 0.9288], ["O", 0.0978, 0.7944, 0.8134], ["Si", 0.8326, 0.4083, 0.8955], ["O", 0.2597, 0.7356, 0.7234], ["Si", 0.4267, 0.7886, 0.7227], ["O", 0.8553, 0.4707, 0.813], ["Si", 0.1788, 0.8988, 0.8385], ["O", 0.1356, 0.8254, 0.623], ["O", 0.7445, 0.16, 0.6771], ["Zr", 0.8775, 0.7797, 0.7039], ["Si", 0.2457, 0.5006, 0.8199], ["O", 0.0606, 0.1709, 0.6702], ["Si", 0.783, 0.1, 0.8177], ["O", 0.1291, 0.1659, 0.9143], ["O", 0.5699, 0.1147, 0.7592], ["O", 0.2182, 0.9754, 0.7548], ["O", 0.5938, 0.6489, 0.6632], ["O", 0.9088, 0.4555, 0.866], ["Si", 0.9692, 0.6121, 0.9419], ["O", 0.119, 0.6354, 0.6742], ["O", 0.0398, 0.7545, 0.7163], ["Zr", 0.8525, 0.0854, 0.6943], ["O", 0.6551, 0.3188, 0.9619], ["Si", 0.0048, 0.0023, 0.9071], ["O", 0.3978, 0.2153, 0.9028], ["O", 0.1151, 0.0065, 0.8392], ["O", 0.813, 0.1881, 0.9626], ["O", 0.1045, 0.6982, 0.9209], ["O", 0.1606, 0.8378, 0.871], ["Zr", 0.6632, 0.5224, 0.6399], ["Si", 0.1658, 0.758, 0.6985], ["Zr", 0.9419, 0.0689, 0.7584], ["O", 0.0334, 0.3763, 0.6619], ["O", 0.1791, 0.3229, 0.6229], ["O", 0.5182, 0.5651, 0.8594], ["O", 0.4768, 0.8753, 0.8672], ["Si", 0.0006, 0.5016, 0.6564], ["O", 0.2978, 0.3865, 0.6957], ["Si", 0.9223, 0.4089, 0.8339], ["O", 0.22, 0.8376, 0.9666], ["Zr", 0.3411, 0.8399, 0.6452], ["O", 0.664, 0.3462, 0.6264], ["O", 0.4218, 0.242, 0.7502], ["Zr", 0.4876, 0.7093, 0.8776], ["Zr", 0.672, 0.2901, 0.6761], ["O", 0.6076, 0.0068, 0.8227], ["O", 0.0033, 0.9669, 0.6217], ["O", 0.1364, 0.4156, 0.9336], ["O", 0.6304, 0.2796, 0.7164], ["Si", 0.1606, 0.2384, 0.7], ["O", 0.3082, 0.8012, 0.7841], ["O", 0.6519, 0.009, 0.9233], ["Si", 0.3244, 0.9832, 0.9519], ["O", 0.8576, 0.5274, 0.9172], ["O", 0.3468, 0.9708, 0.8326], ["Si", 0.78, 0.7705, 0.8006], ["O", 0.0296, 0.2216, 0.7192], ["O", 0.7649, 0.8971, 0.6759], ["Si", 0.2987, 0.2832, 0.9088], ["O", 0.8827, 0.05, 0.8328], ["O", 0.9535, 0.793, 0.6655], ["O", 0.4863, 0.0294, 0.9618], ["O", 0.9046, 0.6896, 0.9605], ["O", 0.059, 0.9001, 0.9157], ["O", 0.5016, 0.8313, 0.6631], ["O", 0.6344, 0.7716, 0.8014], ["Si", 0.6031, 0.0128, 0.7412], ["O", 0.8266, 0.1163, 0.7857]]}, "definitions": "The barrier for holes is the channel's valence edge less the insulator's, and that for electrons is the insulator's conduction edge less the channel's. By our own rule, the glass's valence edge passes over one filled level for every 20 anions, which in oxides usually puts it 0.2 to 0.7 eV under the highest, and with nitrogen can put it further. Its conduction edge passes over up to as many empty levels that are spread over fewer than ten atoms.", "run_times": ["r²SCAN and HSE06 on the channel's crystal (4 atoms): 11 s on 16 vCPUs (Intel Xeon).", "melt, quench and vibrations of the glass with PET-MAD, 6 runs (111 atoms): 1,100 to 2,789 s each on 4 vCPUs (AMD EPYC, Intel Xeon).", "r²SCAN relaxation of the glass in the DFT code, 6 runs (111 atoms): 137 to 367 s each on 16 vCPUs (AMD EPYC, Intel Xeon).", "levels of the glass in the DFT code, once with HSE06 and twice with dielectric-dependent PBE0, 6 runs (111 atoms): 236 to 490 s each on 16 vCPUs (AMD EPYC, Intel Xeon).", "melt and quench of the insulator on the channel with PET-MAD, 10 runs (297 atoms): 1,369 to 2,384 s each on 16 vCPUs (AMD EPYC, Intel Xeon).", "r²SCAN relaxation of the stack in the DFT code, 10 runs (387 atoms): 359 to 660 s each on 16 vCPUs (AMD EPYC, Intel Xeon)."]}